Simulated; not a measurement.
{"formula": "Ba8In2Ge", "space_group": "C2/m", "property": "plasma frequency and Fermi velocity", "method": {"name": "r²SCAN", "program": "The DFT code and BoltzTraP2 26.3.1", "known_error": "In our tests on 28 metals, its plasma frequencies missed the measured ones by 13% in the median and were mostly too high, most of all in the magnets Fe and FeSn, at 1.7 and 2.6 times the measured."}, "notes": ["BoltzTraP2 interpolated the bands from 947 irreducible k-points. The sums over the Fermi surface are at 300 K, without spin–orbit coupling. The plasma frequency is Drude's, unscreened. All electrons are taken to have one mean free path λ, which isn't calculated. Correlations that make electrons heavier are left out.", "These are the figures of the magnetic order that is given, and can change much with that order."], "caution": "The crystal's structure or ground state is in some doubt; see the notes after the results.", "values": {"plasma_frequency_eV": 1.09, "rms_fermi_velocity_1e5_m_per_s": 2.49, "resistivity_times_mean_free_path_1e-16_ohm_m2": 112, "lowest_plasma_frequency_eV": 0.98, "highest_plasma_frequency_eV": 1.25, "resistivity_times_mean_free_path_along_best_axis_1e-16_ohm_m2": 92.7, "resistivity_times_mean_free_path_along_worst_axis_1e-16_ohm_m2": 131, "spin_polarisation_of_current_percent": 97}, "structure": {"cell": {"a": 21.249, "b": 5.99, "c": 8.266, "beta": 108.64}, "sites": [["Ba", "4i", 0.0964, 0, 0.4198], ["Ba", "4i", 0.1577, 0, 0.9492], ["Ba", "4i", 0.2904, 0, 0.7026], ["Ba", "4i", 0.4754, 0, 0.2032], ["In", "4i", 0.3188, 0, 0.3014], ["Ge", "2a", 0, 0, 0]], "relaxed_in": "r²SCAN", "starting_structure": "a calculated one from the Alexandria database"}, "ground_state": {"method": "r²SCAN", "program": "dft", "energy_above_hull_meV_per_atom": 30, "magnetic_order": "ferromagnetic", "kind_of_order_is_decided_in_this_method": false}, "notes_on_the_results": {"notes": ["The plasma frequency is 1.25 eV at 3° from the normal to the bc plane, 1.01 at 3° from c and 0.98 along b, with a root mean square of 1.09.", "The resistivity times λ is 92.7 × 10⁻¹⁶ Ω m² normal to the bc plane, 118 along c and 131 along b, with a harmonic mean of 112.", "The mean plasma frequency is 1.08 eV for the majority spin and 0.14 eV for the minority spin, which add in squares. In these sums the two spins have 0.32 and 0.01 states per eV and atom, with root-mean-square velocities of 2.52 and 1.54 × 10⁵ m/s. With one relaxation time, the current's spin polarisation is 97%, in favour of the majority spin.", "The remaining notes are on the crystal's structure and ground state.", "The magnetic order is undecided, since a rougher run with opposed spins, which are slight within the atomic spheres, ended near or below parallel spins and wasn't followed up. DFT often gives a metal weak moments that the real one lacks, so this one's may not be real."]}, "run_times": {"this_property": ["r²SCAN single point with band energies, 7 runs (11 atoms, 240 k-points, spin-polarised): from 45 s (bands at 58 k-points) to 2.6 min (bands at 947 k-points) on 16 vCPUs (AMD EPYC), summing to 9.6 min.", "BoltzTraP2, band interpolation and Boltzmann transport, 4 runs (11 atoms): from 2 s (14 bands, 58 irreducible k-points) to 7 s (15 bands, 947 irreducible k-points) on 4 vCPUs (AMD EPYC), summing to 16 s.", "Together these used 2.6 vCPU-hours."]}}